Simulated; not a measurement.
{"fragment": "Al(CH3)3", "formula": "AlC3H9", "covered_by": "Cl*, 6 in the cell, or 5.6 a nm²", "face": "Rh(211)", "about": "Part of a network of reactions for the thermal atomic layer deposition of Rh on itself. The slab was cut from the crystal at rev-vdW-DF2's lattice (a = 3.811 Å), and is 8.4 Å thick, with its lowest 50% of atoms held. It has (111) terraces three atoms wide, between (100) steps. In rev-vdW-DF2's tests of this slab with Cl, CO and an adatom, a finer k-mesh than the energies' moved an energy of adsorption by up to 0.02 eV (1.3%), a wider cell (where the site was the same) by 0.006 eV (0.4%), and more held layers by 0.03 eV (1.7%), where the percentages are of those energies' mean size. The clean slab has no moment in rev-vdW-DF2, but r²SCAN+rVV10 has a magnetic state that is 2 meV an atom lower, which isn't used.", "method": "Plane-wave PAW DFT in our DFT code. rev-vdW-DF2 made the structures and vibrations, from starts that learned potentials proposed, and r²SCAN+rVV10, optB88-vdW and RPBE are single points on those structures. optB88-vdW is close kin to rev-vdW-DF2, so their agreement shows little. RPBE has no dispersion, so it binds large fragments too weakly, to the slab and to each other. A star marks what is adsorbed. Energies are electronic, with no zero-point energy unless they say so. PET-MAD ran with D3 dispersion. The slab is Rh72, with its lowest 36 atoms held, in a cell of 1.07 nm² by 27.5 Å, with a dipole correction. Its k-mesh is 2×2 shifted for structures and 3×3 for energies, which are extrapolated from a Gaussian smearing of 0.2 eV. Each energy had a search for lower electronic states. rev-vdW-DF2's also tested for a magnet, and the other methods have spin only where it found one. In a bond or a structure the slab's atoms are marked (s) and the layer's (l), and z is from the slab's highest atom under the layer alone. Atoms count as bonded within 1.22 times the sum of their covalent radii plus 0.1 Å, and hollows of different stacking aren't told apart. Wavenumbers are with the slab held still, so by the reduced mass the stretch of a bond to one of its atoms is too low, by up to about half where that atom is much the lighter. The layer is held still too, so the stretch of a heavy atom's bond to one of its light atoms can be several times too low. The layer's copies are spectators, and whatever the equation names is added to them. Every structure has that same count, which stay whole on the slab but are arranged anew, and its energy is taken against the layer alone, as its own search arranged it, which needn't be the lowest way. What is added can squeeze the spectators into the rest of a small cell, which can cost more than on a wide face at this coverage. Only a metal atom that is added, bare or in a complex, may bond to spectators, and not if one of its ligands is their like. Any other bond to one counts as another species, and so as another step. Whether such a layer would form, or last at a process's temperature, isn't tested here.", "the_layer_alone_in_rev-vdW-DF2": {"copies_by_their_bonds": {"Cl to 3 Rh": 3, "Cl to 2 Rh": 3}}, "known_errors": ["Against 9 binding energies of H, O and small molecules on Ru, Rh and Ir, derived from measurements, the mean absolute error was 0.33 eV (29% of the mean size) in rev-vdW-DF2, 0.49 (43%) in r²SCAN+rVV10, 0.33 (29%) in optB88-vdW and 0.29 (25%) in RPBE. In rev-vdW-DF2, all of them were too strong. RPBE's error is mostly that of NH₃ and two alkanes, which it binds too weakly or not at all. In rev-vdW-DF2, 7 differences between them of over 0.2 eV (0.61 on average) were 25% off, and 100% had the right sign. So rev-vdW-DF2 missed our pass mark (0.2 eV and 25%, with differences under 50% off and 85% right in sign). Trends between faces are barely tested. No measured case had a halogen, a precursor or a large ligand, or was on Mo or a compound.", "In all 26 whole reactions that were checked against tabulated enthalpies (of metal halides, carbonyls and RuO₄), all four methods put the way from the gaseous precursor to the film too far uphill, by a mean 1.6 to 1.9 eV a molecule (47% to 57% of the mean size). Their spread doesn't show this error, and how it's shared among the steps is unknown.", "That check is of clean faces. Among spectators only two values were checked, water's binding among O on Ru and CO's barrier to burning among O on Rh (with 0.44 of a layer, against the measured 0.5), and the mean absolute error was 0.18 eV (20% of the mean size) in rev-vdW-DF2, 0.33 (37%) in r²SCAN+rVV10, 0.18 (21%) in optB88-vdW and 0.27 (30%) in RPBE. These are too few for a pass.", "A lower arrangement may exist. A fragment that is no step's reactant has seldom had such a start.", "Of 161 random states and tops on covered faces, a search twice as long from another seed found one lower by over 0.1 eV for 29 (18%), by 1.12 eV at most, and only a higher one for 25. It found one for 1 of the 2 that had none.", "In 14 random cases with no spin in the narrower cells, VASP's r²SCAN+rVV10 gave the saddles' heights over their two ends within 0.008 eV of this program's on average (1.0% of their mean size), and 0.04 eV at worst."], "search": "The learned potential PET-MAD relaxed 56 starts, and then 32 changes to the lowest. The starts brought the free molecule down onto the layer or into a hole in it, or took its poses from the clean face, so a lower form may lie behind a barrier. Some were set aside, as it broke up (13 starts). Another learned potential relaxed the lowest again. DFT relaxed 6 of the proposed structures.", "reaction": "Al(CH3)3(g) → Al(CH3)3*", "its_energy_eV": {"covered": {"rev-vdW-DF2": -1.79, "r²SCAN+rVV10": -2.3, "optB88-vdW": -1.64, "RPBE": 0.32, "range": "2.62 eV, 173% of their mean size (0.66 eV without RPBE)", "signs": "differ, but only by RPBE's"}, "clean": {"rev-vdW-DF2": -2.34, "r²SCAN+rVV10": -2.84, "optB88-vdW": -2.24, "RPBE": -0.77}}, "rise_from_the_clean_face_eV": {"rev-vdW-DF2": 0.55, "r²SCAN+rVV10": 0.54, "optB88-vdW": 0.6, "RPBE": 1.09, "range": "0.55 eV, 79% of their mean size (0.06 eV without RPBE)", "signs": "agree"}, "entrance": "PET-MAD pressed the molecule through the layer onto the slab and lifted it off in several ways, and DFT relaxed only the highest point of the lowest one or two, with the height of its centre held and springs that keep its bonds from stretching far, which can raise it. A point whose layer then moved by over 0.8 Å is passed over, so the easiest way in may be lower. It lay 3.6 Å from the slab, and at -0.26 eV against the free molecule in rev-vdW-DF2. So no clear barrier over the gas was seen, but the potential may hide one further in.", "in_rev-vdW-DF2": {"bonded": "Al to 5 Rh; C to 1 Rh (×3)", "bonded_on_the_clean_face": "Al to 4 Rh; C to 1 Rh (×3); H to 1 Rh", "bonds_to_the_slab_Å": {"Al1–Rh(s)": [2.51, 2.52, 2.53, 2.53, 2.6], "C2–Rh(s)": [2.13], "C6–Rh(s)": [2.13], "C10–Rh(s)": [2.52]}, "own_bonds_Å": {"Al1–C10": 2.02}, "bader_charge_e": 1.14, "bader_charges_e": {"Al1": 2.12, "C2": -0.27, "C6": -0.27, "C10": -0.71}, "work_function_eV": {"the_layer_alone": 5.68, "with_it": 5.18}, "wavenumbers_cm-1": "97 106 138 178 179 191 215 217 239 242 258 280 428 431 496 570 637 655 662 729 739 1157 1172 1184 1325 1352 1378 1387 1400 1415 2748 2901 2907 2939 2987 2990 3023 3056 3057", "to_the_nearest_spectators_Å": ["H8–Cl(l) 2.60", "H4–Cl(l) 2.61", "H5–Cl(l) 2.96"], "structure_Å": "Al1 0.00 0.00 0.63; C2 0.76 -2.05 1.97; H3 0.23 -1.34 2.64; H4 1.82 -1.77 1.90; H5 0.66 -3.03 2.44; C6 -2.15 0.34 1.97; H7 -3.10 0.04 2.44; H8 -2.10 1.43 1.89; H9 -1.36 -0.04 2.64; C10 1.05 1.28 1.78; H11 1.73 2.10 1.47; H12 0.28 1.79 2.39; H13 1.69 0.63 2.40; Rh(s) -1.01 0.93 -1.50; Rh(s) 1.12 -0.81 -1.50; Rh(s) 1.43 1.74 -0.67; Rh(s) -0.21 -2.45 0.12; Rh(s) -2.36 -0.70 0.12; Cl(l) -2.13 3.93 1.16; Cl(l) 4.28 -1.31 1.16; Cl(l) 2.97 -4.81 1.92"}, "doubts": ["Some of these results are doubtful; see the notes after them."], "notes_on_the_results": {"doubts": ["Al(CH3)3* is 0.26 eV higher in rev-vdW-DF2 in the lowest pose found with no bond past the usual limit.", "In rev-vdW-DF2 2 of 6 starts of Al(CH3)3* didn't stay as they were. The lowest of those became Al(CH3)2* + CH3*, 0.25 eV below the given state, which may be short-lived.", "On PET-MAD 13 of 56 starts of Al(CH3)3* broke up, so it may split where it reaches the slab, as most of those starts put it in a ready hole in the layer. Its state is only the lowest that stayed whole.", "In rev-vdW-DF2 3 of 5 starts of Al(CH3)3* on the clean face didn't stay as they were. The lowest of those became Al(CH3)* + 2 CH3*, 1.49 eV below the given state, which may be short-lived.", "On PET-MAD 56 of 112 starts of Al(CH3)3* on the clean face broke up, so it may split as it lands. Its state is only the lowest that stayed whole."]}, "run_times": ["a search for a fragment's layers with the learned potential PET-MAD (90 atoms): 3,252 s on 16 vCPUs (AMD EPYC).", "anneals by molecular dynamics, and relaxations with a learned potential, and not DFT (78 atoms): 102 s on one shared H100.", "relaxations with a learned potential, and not DFT, 2 runs (78 to 91 atoms): 1 to 4 s each on one shared H100.", "rev-vdW-DF2 relaxation of a slab in our DFT code, 10 runs (78 to 91 atoms): 85 to 494 s each on 16 vCPUs (AMD EPYC, Intel Xeon).", "rev-vdW-DF2 single point on a slab in our DFT code, with a search for lower electronic states, 7 runs (78 to 91 atoms): 28 to 1,028 s each on 16 vCPUs (AMD EPYC, Intel Xeon).", "a search for a fragment's poses with the learned potential PET-MAD (85 atoms): 1,644 s on 16 vCPUs (Intel Xeon).", "a search for a fragment's poses among spectators with the learned potential PET-MAD (91 atoms): 684 s on 16 vCPUs (AMD EPYC).", "r²SCAN+rVV10 single point on a slab in our DFT code, with a search for lower electronic states, 4 runs (78 to 91 atoms): 168 to 213 s each on 16 vCPUs (AMD EPYC).", "optB88-vdW single point on a slab in our DFT code, with a search for lower electronic states, 4 runs (78 to 91 atoms): 87 to 168 s each on 16 vCPUs (AMD EPYC, Intel Xeon).", "RPBE single point on a slab in our DFT code, with a search for lower electronic states, 4 runs (78 to 91 atoms): 50 to 102 s each on 16 vCPUs (Intel Xeon).", "rev-vdW-DF2 force constants of an adsorbate by finite differences in our DFT code, 3 runs (91 atoms): 539 to 1,028 s each on 16 vCPUs (AMD EPYC, Intel Xeon).", "rev-vdW-DF2 relaxation with a molecule's height held in our DFT code, with the learned potential PET-MAD choosing the steps, 2 runs (91 atoms): 144 to 221 s each on 16 vCPUs (AMD EPYC)."]}